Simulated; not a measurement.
{"formula": "Zn2Ga6Sn", "space_group": "P4/mmm", "property": "optical response and colour of a metal", "method": {"name": "r²SCAN", "program": "dft", "known_error": "In our tests on 21 metals, its reflectance near 633 nm missed the measured one by 4 percentage points in the median, but by 19 to 28 in copper, TiN and AuAl₂, and in an earlier test by 38 in VN."}, "notes": ["The spectrum is that of independent particles, without local fields or spin–orbit coupling. The free electrons' damping isn't calculated, but taken as 0.1 eV. The transitions between bands are smeared by 0.1 eV, and their lifetimes, which would smooth peaks and dips, are left out.", "A reflectance is a flat surface's at normal incidence, and the colour is that of its mirror reflection in daylight. They and ε are means over polarisations. The film is free-standing and has that mean ε, and the sunlight is AM1.5G. The sphere is far smaller than the wavelength, and a value for a range is a mean over photon energy.", "The lowest plasmon is taken as the first energy at which ε₁ rises through zero with an ε₂ under 2, or under 5 if that zero is sharp. The strongest peak of energy loss can lie far higher. Over 8 eV ε₁ often grazes zero, so the plasmon can be many eV wide, and another zero could have counted. Its energy hasn't been tested against measurement.", "The remaining notes are on the crystal's structure and ground state.", "r²SCAN puts grey tin, the reference for Sn, about 0.1 eV per atom too far below white tin, the metal (against the real difference in Mehl et al., arXiv:2010.07168). So a metal's formation energy can be about 0.1 eV too high for each Sn atom, as our fit to measured intermetallics also finds, with a wide scatter. That changes its energy above the hull only where elemental Sn is a competing phase."], "structure": {"cell": {"a": 3.928, "c": 10.706}, "sites": [["Zn", "2g", 0, 0, 0.384], ["Ga", "1a", 0, 0, 0], ["Ga", "1c", 0.5, 0.5, 0], ["Ga", "4i", 0, 0.5, 0.2141], ["Sn", "1d", 0.5, 0.5, 0.5]], "relaxed_in": "r²SCAN", "starting_structure": "a calculated one from the Alexandria database"}, "values": {"unscreened_plasma_energy_of_free_electrons_eV": 9.6, "least_unscreened_plasma_energy_over_polarisations_eV": 8.28, "polarisation_of_plasmon_and_onset": "across c", "lowest_plasmon_eV": 13.48, "interband_onset_eV": null, "reflectance_percent": {"450 nm": 90, "550 nm": 90, "633 nm": 89, "650 nm": 89}, "permittivity_at_633_nm": {"ε1": -52, "ε2": 25}, "interband_ε2": {"0.5 eV": 239, "0.75 eV": 120, "1 eV": 58, "1.25 eV": 48, "1.5 eV": 42, "2 eV": 23, "3 eV": 6.4, "5 eV": 1.5}, "plasmonic_quality_−ε1/ε2_at_633_nm": 2.1, "colour_CIELAB": {"L*": 96, "a*": 0, "b*": 0, "C*": 0}, "sunlight_absorbed_by_an_opaque_piece_percent": 10, "daylight_through_a_10_nm_film_percent": 9, "width_of_hyperbolic_range_eV": 0.0, "absorption_of_a_small_sphere_in_water_um2_per_um3": {"400 to 700 nm": 3.0, "700 to 1350 nm": 0.9}, "mean_interband_ε2_from_800_to_2500_nm": 86}, "ground_state": {"method": "r²SCAN", "program": "dft", "energy_above_hull_meV_per_atom": 145, "magnetic_order": "none"}, "notes_on_the_results": {"notes": ["The free electrons' plasma energy is 9.60 eV (10.2 across c and 8.3 along c). The plasmon is given for light polarised across c, where the crystal conducts best. With the transitions between bands, the lowest plasmon lies at 13.48 eV, where that polarisation's ε₁ rises through zero and ε₂, with the free electrons' part, is 0.19.", "For light polarised across c, the ε₂ of the transitions between bands is already over 1 at 0.3 eV, the lowest energy that is looked at, so no onset is given. A clear window, in which it stays under 1 just above the plasmon, is looked for only where the plasmon lies under 5 eV.", "The absorption of a small sphere of it in water has no strong, clear peak between 0.5 and 5 eV, but rises to 34 μm² per μm³ by 5 eV. The sphere's plasmon needs ε₁ near −3.5 and a small ε₂."]}, "run_times": {"this_property": ["r²SCAN single point with independent-particle optics (9 atoms, 384 k-points, 192-point k-mesh for the optics, 110 bands, k·p interpolation between the k-points): 1.9 min on 4 vCPUs (Intel Xeon)."]}}